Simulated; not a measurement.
{"formula": "NiFe2V3(PO4)6", "space_group": "P1", "property": "orbital make-up of the electronic states", "method": {"name": "r²SCAN+U (U = 2.4 eV on Ni, 2.5 eV on Fe and 1 eV on V), with Löwdin's projections of the states", "program": "our DFT code", "known_error": "In our tests on eleven compounds of Cr to Ni, VASP's U, which acts on other orbitals than our DFT code's, gave the d states 1 to 9 points more of the valence edge, in one made the lowest empty state another band's, and moved the d states' centre up by up to 0.4 eV and the anion's p down by up to 0.6 in the five where those were compared, while another choice of orbitals often changes a share by 10 to 60% of itself."}, "notes": ["Our DFT code projects the states on free atoms' orbitals, made orthogonal by Löwdin's method, and our own script averages over energy, so counts and shares are approximate.", "A shell's centre is the mean energy of the middle 80% of its filled states, over all its element's atoms, and its marks are the means around their 10% and 90% points. Its count includes its share of the bonds, so a formally empty shell has one too.", "What a shell has below the lowest energy that is counted, as in the 2s bands of N, O and F, is left out, so its count can be short.", "Energies are from the valence-band top, and states are counted down to −12 eV. A shell may have gaps between its marks, so its centre is a mean and needn't be a level. Weight in a distant band can pull a mark far out, and the centre too.", "The U lowers the filled states of the shell that it acts on and raises the empty ones, so these figures depend on its size.", "The shares of the highest filled and the lowest empty state are means over any states that are degenerate with them. Those within 0.3 eV can differ, since a flatter band nearby can outweigh that state.", "The rest of the states lies in shells that aren't named, such as most elements' outer s, or in no orbital, as between the atoms. Most metals' empty p shells aren't projected on, so their neighbours' counts and shares take in part of that weight.", "The remaining notes are on the crystal's structure and ground state.", "In our tests on oxides, the gap in r²SCAN with a U missed measured ones by 0.5 eV on average, and was about as often too wide as too narrow.", "r²SCAN+U can choose the wrong magnetic order, or give one to a crystal that really has none.", "With a U, an order of the d orbitals can distort a crystal far more than it really does."], "caution": "The crystal's structure or ground state is in some doubt; see the notes after the results.", "structure": {"cell": {"a": 8.345, "b": 8.426, "c": 8.431, "alpha": 60.79, "beta": 61.11, "gamma": 61.13}, "sites": [["Ni", "1a", 0, 0, 0], ["Fe", "1a", 0.3618, 0.3612, 0.3599], ["Fe", "1a", 0.8625, 0.8615, 0.8606], ["V", "1a", 0.2165, 0.2134, 0.2152], ["V", "1a", 0.5043, 0.5044, 0.5031], ["V", "1a", 0.7189, 0.7163, 0.7171], ["P", "1a", 0.1085, 0.3994, 0.8153], ["P", "1a", 0.3197, 0.9007, 0.6065], ["P", "1a", 0.4026, 0.8169, 0.1059], ["P", "1a", 0.607, 0.3188, 0.9018], ["P", "1a", 0.8153, 0.1073, 0.3997], ["P", "1a", 0.9036, 0.6065, 0.32], ["O", "1a", 0.0556, 0.2432, 0.8383], ["O", "1a", 0.1024, 0.4449, 0.3052], ["O", "1a", 0.126, 0.9021, 0.764], ["O", "1a", 0.1694, 0.3608, 0.9808], ["O", "1a", 0.2465, 0.8402, 0.0513], ["O", "1a", 0.2705, 0.4355, 0.617], ["O", "1a", 0.3062, 0.097, 0.4429], ["O", "1a", 0.3622, 0.9824, 0.167], ["O", "1a", 0.3773, 0.7458, 0.5261], ["O", "1a", 0.4339, 0.6204, 0.2705], ["O", "1a", 0.4437, 0.3023, 0.0991], ["O", "1a", 0.4813, 0.8625, 0.6728], ["O", "1a", 0.5263, 0.374, 0.7465], ["O", "1a", 0.6019, 0.8062, 0.9426], ["O", "1a", 0.6165, 0.2697, 0.4316], ["O", "1a", 0.6704, 0.4814, 0.864], ["O", "1a", 0.7493, 0.5223, 0.3756], ["O", "1a", 0.7651, 0.1271, 0.906], ["O", "1a", 0.8072, 0.9422, 0.5961], ["O", "1a", 0.8417, 0.055, 0.2427], ["O", "1a", 0.8627, 0.6695, 0.4828], ["O", "1a", 0.902, 0.7666, 0.13], ["O", "1a", 0.944, 0.5972, 0.8033], ["O", "1a", 0.9821, 0.1704, 0.3601]], "relaxed_in": "r²SCAN+U (U = 2.4 eV on Ni, 2.5 eV on Fe and 1 eV on V)", "starting_structure": "a calculated one from the Materials Project"}, "values": {"filled_shells": {"Ni 3d": {"electrons_per_atom": 8.2, "centre_eV": -2.62, "lower_mark_eV": -5.7, "upper_mark_eV": -1.1}, "Fe 3d": {"electrons_per_atom": 6.1, "centre_eV": -3.55, "lower_mark_eV": -6.2, "upper_mark_eV": -0.5}, "V 3d": {"electrons_per_atom": 2.9, "centre_eV": -4.21, "lower_mark_eV": -8.3, "upper_mark_eV": -0.7}, "P 3p": {"electrons_per_atom": 1.0, "centre_eV": -6.59, "lower_mark_eV": -8.0, "upper_mark_eV": -3.4}, "O 2p": {"electrons_per_atom": 5.0, "centre_eV": -4.42, "lower_mark_eV": -8.1, "upper_mark_eV": -1.8}}, "shares_within_0.3_eV_of_the_valence_band_top_percent": {"Fe 3d": 89, "O 2p": 7, "V 3d": 1, "Ni 3d": 1, "the rest": 2}, "shares_within_0.3_eV_of_the_conduction_band_bottom_percent": {"V 3d": 75, "O 2p": 21, "P 3p": 1, "the rest": 3}, "shares_of_the_highest_filled_state_percent": {"Fe 3d": 89, "O 2p": 7, "V 3d": 1, "Ni 3d": 1, "the rest": 2}, "shares_of_the_lowest_empty_state_percent": {"V 3d": 76, "O 2p": 19, "P 3p": 2, "the rest": 3}, "other_spins_edge_below_the_valence_band_top_eV": 0.47, "other_spins_edge_above_the_conduction_band_bottom_eV": 0.0, "top_and_bottom_have_opposite_spins": false}, "ground_state": {"method": "r²SCAN+U", "program": "our DFT code", "energy_above_hull_meV_per_atom": 37, "magnetic_order": "ferrimagnetic", "kind_of_order_is_decided_in_this_method": false}, "notes_on_the_results": {"notes": ["The remaining notes are on the crystal's structure and ground state.", "The crystal's structure is within 0.1 Å of space group R3.", "The crystal's relaxation began in space group R3 with 36 atoms in the primitive cell, and didn't keep that symmetry.", "The magnetic order is undecided, since the lowest states are too close to rank with confidence.", "The gap depends on the order: in r²SCAN+U and on the same k-points, another state, with opposed spins and no net moment, has a gap that is 0.07 eV narrower.", "The electrons with a U may settle in several states, and this is the lowest that a search found in this cell."]}, "run_times": {"this_property": ["Our DFT code, r²SCAN+U single point with density of states (36 atoms, 5×5×5 k-mesh, 8×8×8 k-mesh for the density of states, spin-polarised): 14 min on 16 vCPUs (AMD EPYC)."]}}